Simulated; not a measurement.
{"formula": "K3Ho2ErSe6", "space_group": "C2/m", "property": "relaxed structure and formation energy", "method": {"name": "r²SCAN+rVV10", "program": "our DFT code"}, "notes": ["A learned potential took the relaxation's first steps, and DFT finished it. No distortion of lower symmetry was looked for, except any that an order of spins or orbitals brings, so the crystal may be unstable against one.", "The hull is built from a list of measured and predicted phases of these elements, in the same method. Most of those were relaxed by a learned potential and then loosely by DFT, which in a few left the potential's cell as it was.", "A label such as K1 counts that element's sites, in the structure's order.", "The formation energy is relative to bcc K, hcp Ho (taken without spin, though weak 5d moments would lower that metal by about 20 meV per atom in r²SCAN with 4f frozen), hcp Er (taken without spin, though weak 5d moments would lower that metal by about 20 meV per atom in r²SCAN with 4f frozen) and trigonal Se.", "Our list of phases has no other structure of this formula, so none was compared.", "Ho and Er are calculated as trivalent, with their 4f electrons held in the core, so those moments and levels are left out. Their PAW files are pslibrary's, regenerated with an added f projector that was set by agreement with VASP.", "Holding 4f in the core leaves false steps in formation energy from one lanthanide to the next. The energy above the hull mostly cancels these steps. A frozen 4f shell overstates the lanthanides' contraction. In our r²SCAN tests against measured cells, insulators' volumes were typically 2% too large with Pr or Nd and 1 to 2% too small with Dy to Tm, against 0.5% too large with Y, La or Lu.", "The gap in r²SCAN+rVV10 is usually too narrow, but the 4f levels that are left out, above all Pr's and Tb's, can really lie inside a wide gap, and make the real one narrower still."], "structure": {"cell": {"a": 7.173, "b": 12.423, "c": 7.919, "beta": 107.58}, "sites": [["K", "2a", 0, 0, 0], ["K", "4g", 0, 0.3331, 0], ["Ho", "4h", 0, 0.1666, 0.5], ["Er", "2d", 0, 0.5, 0.5], ["Se", "4i", 0.2366, 0, 0.7064], ["Se", "8j", 0.235, 0.3338, 0.7063]], "relaxed_in": "r²SCAN+rVV10", "before_relaxation": {"source": "a calculated one from the Alexandria database", "space_group": "C2/m", "cell": {"a": 7.258, "b": 12.571, "c": 8.051, "beta": 107.49}, "sites": [["K", "2a", 0, 0, 0], ["K", "4g", 0, 0.333, 0], ["Ho", "4h", 0, 0.1666, 0.5], ["Er", "2d", 0, 0.5, 0.5], ["Se", "4i", 0.2357, 0, 0.7041], ["Se", "8j", 0.2342, 0.3338, 0.704]]}}, "values": {"formation_energy_eV_per_atom": -2.054, "energy_above_hull_meV_per_atom": 0, "band_gap_eV": 2.26, "gap_is_direct": false, "least_direct_gap_eV": 2.79, "density_g_per_cm3": 5.37, "volume_Å3_per_atom": 28.03, "magnetic_order_without_4f_moments": "none", "dimensions_of_bonding": 3, "is_polar": false, "nearest_neighbours_Å": {"Er–Se": 2.85, "Ho–Se": 2.86, "K–Se": 3.26}, "neighbours": {"K1": "6 Se (4 at 3.26 and 2 at 3.27 Å) [KSe₆ octahedron, angles 79 to 101°]", "K2": "6 Se at 3.26 Å [KSe₆ octahedron, angles 79 to 101°]", "Ho": "6 Se at 2.86 Å [HoSe₆ octahedron, angles 87 to 93°]", "Er": "6 Se at 2.85 Å [ErSe₆ octahedron]", "Se1": "1 Er at 2.85 Å, 2 Ho at 2.86 Å and 3 K (2 at 3.26 and 1 at 3.27 Å)", "Se2": "1 Er at 2.85 Å, 2 Ho at 2.86 Å and 3 K at 3.26 Å"}, "lowest_mixture_of_other_formulas": [{"formula": "KHoSe2", "space_group": "R-3m", "share_of_atoms": 0.667, "formation_energy_eV_per_atom": -2.055, "structure_is_by_analogy": true}, {"formula": "KErSe2", "space_group": "R-3m", "share_of_atoms": 0.333, "formation_energy_eV_per_atom": -2.05, "structure_is_by_analogy": true}], "energy_above_that_mixture_meV_per_atom": 0}, "notes_on_the_results": {"notes": ["Through its 6 Se, Ho shares edges with 3 Ho and 3 Er. Through its 6 Se, Er shares edges with 6 Ho. That count leaves out K.", "No moments survive from a start with parallel spins.", "The band gap is indirect, from Γ to the zone-boundary point k = (0, 1, 0). The least direct gap lies at a point near k = (0, 0.85, 0). Here k is in the reciprocal axes of the conventional cell."], "on_the_method": {"known_error": "On compounds with a large volume per atom in our tests, it missed measured formation enthalpies by 0.06 eV per atom and volumes by 1.7% on average. Its competing phases and elements may have used any of our builds. Put on one zero, their energies agreed within 0.13 meV per atom in nine of ten, but about one magnetic run in fifty ended in another state."}}, "run_times": {"relaxation_and_ground_state": ["The learned potential PET-OMat, first guess at the structure, which DFT may not use (12 atoms): 12 s on 4 vCPUs (AMD EPYC).", "Our DFT code, r²SCAN+rVV10 single point (12 atoms, 30 k-points, spin-polarised): 16 s on 4 vCPUs (Intel Xeon).", "Our DFT code, r²SCAN+rVV10 single point (12 atoms, 135 k-points): 10 s on 16 vCPUs (Intel Xeon).", "Our DFT code, r²SCAN+rVV10 relaxation (12 atoms, 30 k-points, 5 steps): 9 s on 16 vCPUs (Intel Xeon).", "Our DFT code, r²SCAN+rVV10 single point with band energies, 3 runs (12 atoms, 30 k-points): from 10 s (bands at 69 k-points) to 16 s (bands at 45 k-points) on 16 vCPUs (Intel Xeon), summing to 37 s.", "Together these used 17 vCPU-minutes."]}}